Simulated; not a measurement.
{"formula": "GeTe", "space_group": "R3m", "property": "relaxed structure and ground state", "method": {"name": "r²SCAN", "program": "VASP 6.6.1", "in_general": "The crystal is relaxed with density functional theory in VASP, a plane-wave PAW code, using r²SCAN, a meta-GGA functional, with spin. DFT starts from a learned potential's guess (PET-MAD or PET-OMat) where that lies near the starting structure, and from the starting structure too where the guess goes far. A few collinear magnetic orders are tried wherever a moment survives, and the relaxation keeps the starting symmetry unless such an order lowers it. All this is at 0 K, for perfectly ordered crystals, without zero-point energy, spin–orbit coupling, a Hubbard U or long-range dispersion forces. VASP gives the energies, forces and stresses, and our own optimiser moves the atoms and the cell, with the stress corrected for the finite cutoff.", "caveats": ["Spin–orbit coupling, which is left out, may narrow or close this gap. In our tests on 257 tellurides, pooled over methods from PBE and r²SCAN to hybrids and G₀W₀, it took 0.2 eV off the gap in the median, and up to 0.6."]}, "structure": {"cell": {"a": 4.189, "c": 11.04}, "sites": [["Ge", "3a", 0, 0, 0], ["Te", "3a", 0, 0, 0.4637]], "relaxed_in": "r²SCAN", "starting_structure": "a calculated one from the Materials Project", "before_relaxation": {"space_group": "R3m", "cell": {"a": 4.189, "c": 11.037}, "sites": [["Ge", "3a", 0, 0, 0], ["Te", "3a", 0, 0, 0.4634]]}}, "values": {"volume_Å3_per_atom": 27.96, "density_g_per_cm3": 5.95, "formation_energy_eV_per_atom": -0.034, "cohesive_energy_eV_per_atom": 3.1, "band_gap_eV": 0.58, "least_direct_gap_eV": 0.84, "magnetic_order": "none"}, "notes_on_the_results": {"notes": ["Relaxed GeTe: space group R3m, 2 atoms in the primitive cell, 27.96 Å³ per atom, 5.95 g/cm³", "Neighbours: Ge has 6 Te (3 at 2.81 and 3 at 3.30 Å). Te has 6 Ge (3 at 2.81 and 3 at 3.30 Å).", "The strongest bonds, judged by their lengths, form layers, and the shortest contact between those is Ge–Te at 3.30 Å. The longer bonds between the layers would make it count as three-dimensional if all were about 0.1 Å shorter, so calling it layered says little about how firmly the layers hold.", "Formation energy: −0.034 eV per atom, from Ge (space group Fd-3m) and trigonal Te (space group P3_121).", "Magnetism: no moments survive from a start with parallel spins.", "Band gap (r²SCAN): 0.58 eV, indirect, from a point near k = (0.16, 0, 0.81) to the zone-boundary point k = (0.5, 0, 0.5). The least direct gap is 0.84 eV, at the zone-boundary point k = (0.5, 0, 0.5). Spin–orbit coupling, which is left out, may narrow or close this gap. In our tests on 257 tellurides, pooled over methods from PBE and r²SCAN to hybrids and G₀W₀, it took 0.2 eV off the gap in the median, and up to 0.6. Here k is in the reciprocal axes of the conventional cell."]}, "run_times": {"this_calculation": ["VASP, r²SCAN single point (2 atoms, 108 k-points, spin-polarised, light settings): 15 s on 4 vCPUs (AMD EPYC).", "The learned potential PET-OMat, finite-difference Hessian to precondition DFT's relaxation, 2 runs (2 atoms): 8 to 10 s each on 4 vCPUs.", "VASP, r²SCAN relaxation, 2 runs (2 atoms): 38 s (108 k-points, 3 steps) and 78 s (7×7×7 k-mesh, 4 steps) on 4 vCPUs (AMD EPYC).", "VASP, r²SCAN single point with band energies (2 atoms, 7×7×7 k-mesh, bands at 341 k-points): 76 s on 4 vCPUs (AMD EPYC).", "Together these used 15 vCPU-minutes."]}}